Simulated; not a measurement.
{"formula": "Rb3Sb2Br9", "space_group": "P2_1/c", "property": "orbital make-up of the electronic states", "method": {"name": "r²SCAN+rVV10, with Löwdin's projections of the states", "program": "our DFT code", "known_error": "In our tests on 61 crystals, our DFT code and VASP agreed within 0.05 eV on a centre and 1 point on a share nine times in ten, but another choice of orbitals often changes a share by 10 to 60% of itself, and typically moves a centre by 0.1 eV, or by 0.3 for an early metal's d and 0.7 for a metal's p."}, "notes": ["Our DFT code projects the states on free atoms' orbitals, made orthogonal by Löwdin's method, and our own script averages over energy, so counts and shares are approximate.", "A shell's centre is the mean energy of the middle 80% of its filled states, over all its element's atoms, and its marks are the means around their 10% and 90% points. Its count includes its share of the bonds, so a formally empty shell has one too.", "Energies are from the valence-band top, and states are counted down to −17 eV. A shell may have gaps between its marks, so its centre is a mean and needn't be a level. Weight in a distant band can pull a mark far out, and the centre too.", "The shares of the highest filled and the lowest empty state are means over any states that are degenerate with them. Those within 0.3 eV can differ, since a flatter band nearby can outweigh that state.", "The rest of the states lies in shells that aren't named, such as most elements' outer s, or in no orbital, as between the atoms. Most metals' empty p shells aren't projected on, so their neighbours' counts and shares take in part of that weight.", "These states are calculated without spin–orbit coupling, which would split Br 4p, Rb 4p and Sb 5p.", "The remaining notes are on the crystal's structure and ground state.", "The gap of a halide in r²SCAN+rVV10 is typically 25 to 35% too narrow, by our tests.", "With spin–orbit coupling a gap in r²SCAN+rVV10 is usually too narrow, so it needn't be nearer the real one than the gap without."], "caution": "The crystal's structure or ground state is in some doubt; see the notes after the results.", "structure": {"cell": {"a": 13.601, "b": 7.556, "c": 23.527, "beta": 124.83}, "sites": [["Rb", "4e", 0.0469, 0.0262, 0.3969], ["Rb", "4e", 0.3062, 0.5216, 0.7758], ["Rb", "4e", 0.38, 0.0182, 0.0639], ["Sb", "4e", 0.1761, 0.5071, 0.3429], ["Sb", "4e", 0.3179, 0.5065, 0.1547], ["Br", "4e", 0.0529, 0.6781, 0.7563], ["Br", "4e", 0.0935, 0.5642, 0.4204], ["Br", "4e", 0.1427, 0.1987, 0.5588], ["Br", "4e", 0.1841, 0.7009, 0.6086], ["Br", "4e", 0.2428, 0.0735, 0.7465], ["Br", "4e", 0.2942, 0.2148, 0.4132], ["Br", "4e", 0.3711, 0.7068, 0.4227], ["Br", "4e", 0.4028, 0.5566, 0.0774], ["Br", "4e", 0.477, 0.1942, 0.2207]], "relaxed_in": "r²SCAN+rVV10", "starting_structure": "a calculated one from the Materials Project"}, "values": {"filled_shells": {"Rb 4p": {"electrons_per_atom": 6.0, "centre_eV": -10.2, "lower_mark_eV": -10.2, "upper_mark_eV": -10.1}, "Sb 5s": {"electrons_per_atom": 1.9, "centre_eV": -7.85, "lower_mark_eV": -12.1, "upper_mark_eV": -0.6}, "Sb 5p": {"electrons_per_atom": 2.2, "centre_eV": null, "lower_mark_eV": null, "upper_mark_eV": -2.9}, "Br 4p": {"electrons_per_atom": 5.5, "centre_eV": -2.25, "lower_mark_eV": -4.0, "upper_mark_eV": -1.3}}, "shares_within_0.3_eV_of_the_valence_band_top_percent": {"Br 4p": 74, "Sb 5s": 23, "Sb 5p": 2, "the rest": 1}, "shares_within_0.3_eV_of_the_conduction_band_bottom_percent": {"Sb 5p": 63, "Br 4p": 27, "Sb 5s": 1, "the rest": 10}, "shares_of_the_highest_filled_state_percent": {"Br 4p": 74, "Sb 5s": 25, "the rest": 1}, "shares_of_the_lowest_empty_state_percent": {"Sb 5p": 64, "Br 4p": 25, "Sb 5s": 1, "the rest": 10}}, "ground_state": {"method": "r²SCAN+rVV10", "program": "our DFT code", "energy_above_hull_meV_per_atom": 0, "magnetic_order": "none"}, "notes_on_the_results": {"notes": ["Part of Sb 5p lies far down, among the s bands, which pull its lower mark down to −13.3 eV, and can pull its centre too, which comes out at −4.80 eV, so neither is given as a value.", "The highest energy at which Rb 4p holds most of the states is −10.09 eV, and the next band begins 0.75 eV above that.", "The remaining notes are on the crystal's structure and ground state.", "The ground state's band edges weren't searched for again with spin–orbit coupling, so its gap with that may be too wide."]}, "run_times": {"this_property": ["Our DFT code, r²SCAN+rVV10 single point with density of states (56 atoms, 36 k-points, 96-point k-mesh for the density of states): 7.4 min on 16 vCPUs (AMD EPYC)."]}}